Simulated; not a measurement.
{"material": "amorphous Si₇₄Al₂₆ oxynitride with 68% N", "family": "silicate glasses and oxynitrides", "design": {"base": "Si", "second": "Al", "second_percent": 26, "third": null, "third_percent": 0, "fourth": null, "fourth_percent": 0, "nitrogen": 68}, "nominal_atomic_percent": {"Al": 10.85, "N": 39.61, "O": 18.64, "Si": 30.89}, "method": "One cell of this glass, which learned potentials quenched from the melt and DFT then relaxed. One cell's values scatter about the glass's. Springs kept the hot anions from pairing. So fast a quench leaves more disorder than a real glass has, and the composition may really crystallise or unmix. VASP then calculated the cells in r²SCAN+rVV10 at one k-point, without spin. A cell counts as relaxed if no force is over 0.15 eV/Å. A learned potential proposes how the ions follow a strain or a field, and directions in which it slides are pinned. That can leave one cell's modulus a fifth too high. The moduli are Voigt's averages, an upper bound. Neighbours are counted within 1.32 times the cation's usual distance to its three nearest anions, and their means are over the cations. The mean bond length averages each kind of bond's median. The formation energy is from the elements' crystals and molecules, whose runs had their own cutoff and k-meshes, with no correction. The electrons' responses are plain r²SCAN's. The spectrum is of independent electrons on a finer mesh, with the empty bands raised by HSE06's shift. Tauc's line is fitted where α is 30,000 to 200,000 per cm, and no gap is given where it ends well below the cells' lowest transitions. The index is at 633 nm, from ε∞ in a finite field, with that spectrum's dispersion.", "check_against_measurements": {"summary": "Against measurements on dense films and bulk glasses of oxides and oxynitrides, this method's mean error, and its root-mean-square error in a change, were: density 1% low and 5% (45 cases); Young's modulus 18% low and 21% (29 cases); index 1% high and 3% (34 cases); dielectric constant κ 3% low and 37% (76 cases); Tauc gap 13% low and 23% (31 cases, and 1 with no value). Over amorphous materials of all sorts, they were 1% high and 2% for 50 bond lengths, and 1% high and 13% for 53 coordination numbers. No formation energy or thermal conductivity was compared.", "properties": {"density": {"bar": "met", "least_change_taken_as_resolved": "12%"}, "Young's modulus": {"bar": "missed, with an error in a change of 21% (23% among films), against a bar of 11% and 64% for predicting no change", "least_change_taken_as_resolved": "26%"}, "refractive index": {"bar": "missed, with an error in a change of 4.1% among films, against a bar of 3.5% and 19% for predicting no change", "least_change_taken_as_resolved": "7%"}, "dielectric constant κ": {"bar": "missed, with an error in a change of 37% (45% among films), against a bar of 15% and 90% for predicting no change", "least_change_taken_as_resolved": "45%"}, "Tauc gap": {"bar": "missed, with an error in a change of 23%, against a bar of 9% and 39% for predicting no change", "least_change_taken_as_resolved": "26%"}, "mean bond length": {"bar": "missed, with an error in a change of 2.7% among films, against a bar of 2% and 22% for predicting no change", "least_change_taken_as_resolved": "4%"}, "mean coordination number": {"bar": "missed, with an error in a change of 13% (15% among films), against a bar of 10% and 69% for predicting no change", "least_change_taken_as_resolved": "17%"}}}, "atoms_in_the_cell": {"Al": 11, "N": 39, "O": 18, "Si": 30}, "density_g_per_cm3": 2.94, "youngs_modulus_gpa": 183.36, "mean_coordination": 4.098, "mean_bond_length_angstrom": 1.763, "formation_energy_ev_per_atom": -1.654, "bulk_modulus_gpa": 140.09, "shear_modulus_gpa": 71.522, "failures": [], "structure_from_the_learned_potential": {"cubic_cell_side_angstrom": 10.38, "positions_angstrom": {"Al": [[8.872, 4.077, 3.075], [7.751, 7.062, 3.647], [8.774, 4.193, 6.492], [3.119, 0.02, 3.537], [6.564, 2.039, 7.356], [4.173, 3.428, 5.562], [3.613, 0.112, 6.888], [0.139, 0.869, 3.549], [2.109, 3.509, 7.671], [5.33, 3.684, 2.649], [9.911, 2.291, 7.723]], "N": [[7.505, 5.282, 7.179], [1.097, 6.524, 2.344], [1.737, 4.895, 4.736], [9.253, 7.198, 7.935], [8.235, 9.552, 9.906], [8.955, 0.756, 2.594], [6.952, 2.643, 3.175], [4.57, 1.437, 3.26], [2.952, 9.994, 8.587], [0.492, 8.777, 8.669], [3.536, 4.752, 6.804], [5.015, 9.381, 6.33], [5.318, 5.835, 8.983], [8.539, 5.78, 2.252], [6.206, 0.468, 8.285], [9.2, 4.313, 4.802], [7.988, 8.523, 2.522], [3.591, 0.372, 0.815], [1.667, 2.632, 0.61], [0.623, 1.997, 4.891], [8.21, 7.585, 5.397], [5.027, 8.75, 9.421], [0.369, 3.752, 6.881], [0.535, 8.189, 5.939], [1.898, 8.876, 3.342], [4.649, 4.538, 4.176], [7.472, 4.61, 10.066], [0.771, 1.001, 7.6], [3.04, 2.132, 6.563], [0.387, 3.856, 2.763], [4.607, 2.968, 1.043], [6.528, 0.864, 1.047], [3.021, 4.039, 9.272], [8.889, 2.968, 1.291], [6.778, 10.269, 4.362], [2.402, 10.226, 5.45], [7.008, 7.205, 0.325], [6.752, 7.87, 7.901], [5.929, 5.391, 2.16]], "O": [[1.658, 0.882, 2.589], [5.68, 3.555, 8.105], [5.716, 2.196, 5.694], [8.253, 2.539, 7.018], [3.658, 6.849, 2.81], [8.826, 9.665, 7.118], [0.05, 4.986, 0.426], [4.43, 9.251, 3.658], [1.579, 6.272, 7.399], [9.849, 3.102, 9.277], [2.936, 7.314, 5.449], [0.977, 0.22, 10.36], [9.657, 7.601, 0.608], [2.803, 8.247, 0.696], [2.803, 4.618, 1.854], [7.682, 1.98, 9.43], [9.503, 9.844, 4.515], [5.927, 7.287, 4.195]], "Si": [[1.592, 1.272, 6.068], [9.148, 8.845, 8.557], [0.269, 3.484, 1.111], [6.036, 1.484, 4.175], [3.585, 9.358, 10.087], [0.524, 7.491, 7.522], [7.165, 5.687, 1.089], [1.917, 8.575, 5.003], [9.353, 8.813, 5.786], [7.792, 1.76, 1.957], [4.854, 1.349, 1.487], [8.202, 8.348, 0.823], [4.247, 4.694, 8.364], [1.961, 1.017, 0.975], [6.673, 4.855, 8.578], [1.296, 10.244, 8.768], [0.418, 3.728, 5.081], [7.068, 0.491, 9.794], [10.086, 6.265, 1.418], [8.463, 3.255, 10.061], [5.543, 8.996, 4.728], [5.962, 7.364, 9.381], [2.38, 7.702, 2.226], [3.102, 3.614, 0.571], [5.77, 9.26, 7.835], [7.86, 6.94, 6.979], [8.177, 9.906, 3.435], [4.931, 6.047, 3.397], [2.453, 5.863, 6.025], [1.65, 5.007, 2.979]]}}, "structure_relaxed_by_dft": {"cubic_cell_side_angstrom": 10.369, "positions_angstrom": {"Al": [[8.875, 4.077, 3.056], [7.739, 7.052, 3.627], [8.765, 4.184, 6.479], [3.119, 0.019, 3.53], [6.554, 2.038, 7.362], [4.179, 3.419, 5.566], [3.615, 0.149, 6.885], [0.135, 0.856, 3.549], [2.106, 3.508, 7.661], [5.329, 3.683, 2.653], [9.9, 2.292, 7.73]], "N": [[7.488, 5.27, 7.163], [1.1, 6.52, 2.33], [1.729, 4.897, 4.729], [9.236, 7.197, 7.912], [8.226, 9.552, 9.893], [8.947, 0.755, 2.582], [6.931, 2.636, 3.179], [4.552, 1.425, 3.274], [2.956, 10.001, 8.582], [0.494, 8.768, 8.657], [3.535, 4.749, 6.797], [5.005, 9.39, 6.314], [5.311, 5.826, 8.98], [8.535, 5.786, 2.244], [6.19, 0.467, 8.28], [9.186, 4.293, 4.788], [7.972, 8.52, 2.512], [3.584, 0.363, 0.826], [1.674, 2.623, 0.612], [0.626, 1.99, 4.878], [8.207, 7.565, 5.377], [5.022, 8.743, 9.404], [0.36, 3.752, 6.876], [0.538, 8.17, 5.935], [1.902, 8.86, 3.34], [4.659, 4.527, 4.184], [7.47, 4.612, 10.05], [0.766, 1.001, 7.592], [3.032, 2.134, 6.555], [0.393, 3.864, 2.744], [4.607, 2.96, 1.052], [6.514, 0.862, 1.051], [3.016, 4.034, 9.265], [8.864, 2.981, 1.307], [6.772, 10.261, 4.358], [2.406, 10.209, 5.45], [7.012, 7.201, 0.314], [6.732, 7.854, 7.881], [5.922, 5.391, 2.152]], "O": [[1.652, 0.872, 2.591], [5.668, 3.544, 8.102], [5.708, 2.188, 5.701], [8.243, 2.541, 7.027], [3.651, 6.826, 2.812], [8.807, 9.66, 7.098], [0.043, 4.988, 0.408], [4.426, 9.229, 3.629], [1.59, 6.268, 7.402], [9.851, 3.059, 9.306], [2.943, 7.307, 5.452], [0.97, 0.213, 10.351], [9.654, 7.603, 0.604], [2.808, 8.229, 0.688], [2.806, 4.617, 1.846], [7.649, 1.99, 9.425], [9.5, 9.828, 4.501], [5.918, 7.273, 4.196]], "Si": [[1.583, 1.265, 6.058], [9.136, 8.841, 8.542], [0.27, 3.48, 1.09], [6.025, 1.48, 4.179], [3.583, 9.35, 10.074], [0.525, 7.477, 7.526], [7.159, 5.685, 1.081], [1.918, 8.561, 5.0], [9.345, 8.794, 5.774], [7.776, 1.757, 1.963], [4.844, 1.341, 1.498], [8.198, 8.346, 0.82], [4.238, 4.693, 8.359], [1.959, 1.008, 0.977], [6.665, 4.848, 8.566], [1.298, 10.234, 8.758], [0.417, 3.717, 5.071], [7.048, 0.493, 9.786], [10.08, 6.262, 1.407], [8.45, 3.25, 10.061], [5.531, 8.99, 4.714], [5.955, 7.358, 9.37], [2.382, 7.692, 2.22], [3.106, 3.607, 0.575], [5.759, 9.249, 7.818], [7.84, 6.927, 6.959], [8.169, 9.897, 3.428], [4.929, 6.036, 3.402], [2.449, 5.855, 6.019], [1.653, 5.007, 2.972]]}}, "run_times": ["melt and quench on the learned potential PET-MAD-S 1.6 (with VASP's single points, to correct its pressure), 6 runs (96 to 103 atoms): 4,133 to 4,605 s each on 4 vCPUs (Intel Xeon).", "r²SCAN+rVV10 relaxation in VASP, 6 runs (96 to 103 atoms): 281 to 454 s each on 16 vCPUs (AMD EPYC).", "r²SCAN response to a field in VASP, 4 runs (96 to 103 atoms): 607 to 1,044 s each on 16 vCPUs (AMD EPYC).", "r²SCAN+rVV10 force constants in VASP, 4 runs (96 to 103 atoms): 397 to 590 s each on 16 vCPUs (AMD EPYC, Intel Xeon).", "r²SCAN+rVV10 elastic constants in VASP, 6 runs (96 to 103 atoms): 381 to 813 s each on 16 vCPUs (AMD EPYC).", "HSE06 levels in VASP, 4 runs (96 to 103 atoms): 80 to 176 s each on 16 vCPUs (AMD EPYC, Intel Xeon).", "r²SCAN optical spectrum in VASP, 4 runs (96 to 103 atoms): 243 to 470 s each on 16 vCPUs (AMD EPYC)."]}